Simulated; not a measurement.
{"formula": "Mo", "space_group": "Im-3m", "property": "the thermal expansion, the Grüneisen parameter, and the volume and bulk modulus when warm", "method": {"name": "quasi-harmonic phonons, starting from the crystal as relaxed in r²SCAN", "program": "The DFT code; the learned potential PET-OMAD; the learned potential PET-MAD; the learned potential PET-OMat", "settings": {"functional": "r2SCAN", "axes": false}, "run_in": "r²SCAN", "by_quantity": ["bulk modulus: r²SCAN, Reuss's bound at 300 K", "Grüneisen parameter, linear thermal expansion: r²SCAN, quasi-harmonic to first order, at 300 K", "heat capacity: r²SCAN, quasi-harmonic to first order, at constant pressure, with the electrons' part, if any, at 300 K", "mean linear thermal expansion: r²SCAN, quasi-harmonic to first order"], "in_general": "Phonons at a few wavevectors are calculated with the crystal pulled and pushed, after relaxing it in the chosen functional. Grüneisen's relation gives the expansion, at the volume of 0 K. Further anharmonicity and magnetic disorder are left out. For 50 simple crystals at 300 K, PBEsol and r²SCAN were typically 5–10% off measurement, and one time in ten a quarter off (Adachi, 2009; Corruccini and Gniewek, 1961; others). The DFT code gives the forces and stresses. Our own scripts take the compliance and the phonons by finite differences, and sum over the modes. Learned potentials, on structures that they relaxed, usually guide the choice of wavevectors and swelling.", "caveats": ["Learned potentials only chose its wavevectors and screened its stability.", "This first-order formula was chosen here over the full quasi-harmonic one because it matched measured expansions better, and this crystal may have been among those compared."]}, "values": {"mean_linear_thermal_expansion_at_300_K_by_r²SCAN_in_10⁻⁶/K": 5.1, "mean_linear_thermal_expansion_from_300_to_1000_K_by_r²SCAN_in_10⁻⁶/K": 5.4, "mean_Grüneisen_parameter_at_300_K_by_r²SCAN": 1.64, "thermal_pressure_coefficient_at_300_K_by_r²SCAN_in_MPa/K": 4.1, "Reuss_bulk_modulus_at_300_K_by_r²SCAN_in_GPa": "266.7 (and 271.6 at 0 K without vibrations)", "heat_capacity_at_constant_pressure_at_300_K_by_r²SCAN_in_J/(K·mol_of_atoms)": 23.8, "volume_at_300_K_with_vibrations_by_r²SCAN_in_Å³_per_atom": "15.72 (and 15.64 without them)", "mean_linear_thermal_expansion_at_300_K_in_the_full_quasi-harmonic_approximation_by_r²SCAN_in_10⁻⁶/K": 5.2, "share_of_the_positive_part_of_the_expansion_at_300_K_that_modes_with_a_negative_Grüneisen_parameter_cancel_by_r²SCAN_in_%": 0}, "structure": {"cell": {"a": 3.151}, "sites": [["Mo", "2a", 0, 0, 0]], "relaxed_in": "r²SCAN", "starting_structure": "a measured one from the Crystallography Open Database"}, "notes_on_the_results": {"notes": ["Thermal expansion, quasi-harmonic to first order, in the DFT code with r²SCAN. The phonons are frozen waves at 8 special wavevectors, in supercells of up to 6 atoms, with the crystal pulled and pushed by up to 0.8%. The wavevectors were chosen by the learned potentials PET-OMAD and PET-MAD, which give 5.5 and 5.7 × 10⁻⁶/K for the mean coefficient, on structures that the potentials relaxed and DFT didn't. In our tests such a set typically missed a denser one's mean coefficient by 1%, and one time in ten by 4%.", "At 300 K the mean linear coefficient is 5.1 × 10⁻⁶/K. The mean coefficient is 2.9 at 100 K, 4.6 at 200 K, 5.2 at 400 K, 5.3 at 500 K, 5.4 at 700 K, 5.4 at 1000 K and 5.4 at 1300 K, and averages 5.4 from 300 to 1000 K. The modes and the stiffness are kept as at 0 K, so a real crystal's coefficient usually rises further when hot.", "At 300 K the coefficient is the mean Grüneisen parameter, 1.64, times the heat capacity, 2.50 J/(K cm³), over three times the bulk modulus, 269.5 GPa by Reuss's bound, all at the volume that zero-point motion gives at 0 K. The first two multiply to the thermal pressure coefficient, by which the pressure rises at fixed volume: 4.10 MPa/K. The full quasi-harmonic approximation, which lets the crystal soften as it swells and here, as a simplification, takes each frequency as a straight line in the strain, gives 5.2 × 10⁻⁶/K, which is no surer.", "The lowest third of the modes, at 148 cm⁻¹ on average, have a Grüneisen parameter of 1.57, and add 1.6 × 10⁻⁶/K to the mean coefficient. For the middle third (199 cm⁻¹) those are 1.56 and 1.6, and for the highest (239 cm⁻¹) 1.91 and 1.9. In our test, a finer set of wavevectors typically moved such a parameter by under 0.1, but by up to 0.4, and a frequency by up to 6%. No mode at these wavevectors has a negative Grüneisen parameter.", "Zero-point motion changes the static crystal's volume by +0.24%, and warming to 300 K by a further +0.30%, which makes 15.72 Å³ per atom. That takes the bulk modulus from the static crystal's 271.6 GPa to 266.7. The heat capacity at 300 K is 23.6 J/(K·mol of atoms) at constant volume, and 23.8 at constant pressure. Of each, 0.5 is the electrons'.", "The calculated modes' frequencies follow, in cm⁻¹ at the volume of 0 K, with each one's Grüneisen parameter under an even pressure in brackets. At q = (1/6, 1/6, 0), which stands for 7.4% of the zone: 78 (1.53), 99 (0.98), 150 (1.78). At N, which stands for 3.7% of the zone: 155 (2.50), 209 (0.91), 271 (2.29). At q = (1/3, 1/6, 1/6), which stands for 14.8% of the zone: 144 (1.20), 146 (1.17), 215 (1.91). At q = (1/2, 1/3, 1/6), which stands for 29.6% of the zone: 184 (1.78), 204 (1.14), 247 (2.18). At q = (1/2, 1/6, 0), which stands for 14.8% of the zone: 158 (1.78), 168 (1.53), 246 (1.61). At q = (2/3, 1/6, 1/6), which stands for 14.8% of the zone: 189 (1.57), 210 (1.93), 253 (1.74). At q = (1/2, 1/2, 1/3), which stands for 7.4% of the zone: 205 (1.20), 218 (1.73), 236 (2.08). At q = (5/6, 1/6, 0), which stands for 7.4% of the zone: 171 (2.51), 211 (2.46), 221 (1.64). Here q is in the reciprocal axes of the conventional cell.", "In DFT the crystal is stable at the wavevectors that were calculated, near the volume that zero-point motion gives it, and hasn't been tested elsewhere. The electrons are smeared by 0.25 eV, which can hide an instability that comes from states near the Fermi level. The crystal is stable throughout the zone in the learned potentials PET-OMAD, PET-MAD and PET-OMat, on structures that the potentials relaxed and DFT didn't. Left out are defects, melting and other changes of phase, and any anharmonicity beyond the modes' shift with strain."], "on_the_method": {"caveats": ["The wavevectors were chosen by the learned potentials PET-OMAD and PET-MAD, which give 5.5 and 5.7 × 10⁻⁶/K for the mean coefficient, on structures that the potentials relaxed and DFT didn't. In our tests such a set typically missed a denser one's mean coefficient by 1%, and one time in ten by 4%.", "For the middle third (199 cm⁻¹) those are 1.56 and 1.6, and for the highest (239 cm⁻¹) 1.91 and 1.9. In our test, a finer set of wavevectors typically moved such a parameter by under 0.1, but by up to 0.4, and a frequency by up to 6%."]}}, "run_times": {"this_calculation": ["The learned potential PET-OMAD, relaxation, and quasi-harmonic phonons in supercells (1-atom unit cell): 19 s on 4 vCPUs (AMD EPYC).", "The learned potential PET-MAD, relaxation, and quasi-harmonic phonons in supercells (1-atom unit cell): 25 s on 4 vCPUs (AMD EPYC).", "The learned potential PET-OMat, relaxation, and quasi-harmonic phonons in supercells (1-atom unit cell): 19 s on 4 vCPUs (AMD EPYC).", "r²SCAN single point, 24 runs: from 3 s (1 atom, 25×25×25 k-mesh) to 48 s (6 atoms, 336 k-points) on 4 vCPUs, summing to 9.8 min.", "Together these used 44 vCPU-minutes."]}}